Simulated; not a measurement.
{"formula": "BaGd2PdO5", "space_group": "P4/mbm", "property": "Mössbauer parameters", "of": {"nucleus": "155Gd"}, "method": {"name": "r²SCAN", "program": "dft", "known_error": "In our tests its isomer shifts missed 17 measured ones by 0.02 mm/s on average, of a range of 0.7."}, "notes": ["The parameters are for atoms at rest. Velocities are for the γ ray of 86.5 keV. The coupling is eQVzz, for the ground level's tabulated quadrupole moment Q of +1270 mb (Stone, IAEA, INDC(NDS)-0833, 2021).", "The isomer shift is against a source in SmPd₃, from the density at the nucleus by a straight line that is fitted to the measured shifts of 17 sites. Thirteen of those sites are in closely related silicides, and none is in an oxide. In our tests on three metals, Vzz was 0.4 to 1.6 times the measured one.", "Spin–orbit coupling is left out, which can move the gradients at and beside Gd. In our tests it moved some heavy elements' by next to nothing, and Bi's in Bi₂Se₃ by over half.", "The gradients are those of the magnetic state, whose order, uneven filling of the orbitals or slight distortion can give a site a gradient or an asymmetry that the structure's symmetry forbids.", "The remaining notes are on the crystal's structure and ground state.", "The gap in r²SCAN is typically 20 to 30% too narrow, by our tests.", "r²SCAN can choose the wrong magnetic order, or give one to a crystal that really has none."], "structure": {"cell": {"a": 6.608, "c": 5.882}, "sites": [["Ba", "2a", 0, 0, 0], ["Gd", "4h", 0.1736, 0.6736, 0.5], ["Pd", "2d", 0, 0.5, 0], ["O", "2b", 0, 0, 0.5], ["O", "8k", 0.3586, 0.8586, 0.2548]], "relaxed_in": "r²SCAN", "starting_structure": "a measured one from the Crystallography Open Database"}, "values": {"sites": {"Gd": {"isomer_shift_mm_per_s": 0.55, "quadrupole_coupling_mm_per_s": 4.5, "Vzz_1e21_V_per_m2": 10.2, "asymmetry": 0.12, "Vzz_axis": "along c"}}}, "ground_state": {"method": "r²SCAN", "program": "dft", "energy_above_hull_meV_per_atom": 0, "magnetic_order": "antiferromagnetic"}, "notes_on_the_results": {"notes": ["No hyperfine field is given, since in our tests at Eu and Gd its contact part was 3 to 8 times the whole measured field."]}, "run_times": {"this_property": ["r²SCAN single point with electric field gradients (18 atoms, 144 k-points, spin-polarised): 27 s on 16 vCPUs (AMD EPYC)."]}}